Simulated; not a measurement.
{"formula": "Ag2MoI4O14", "space_group": "C2/c", "property": "relaxed structure and ground state", "method": {"name": "PBEsol", "program": "dft", "in_general": "The crystal is relaxed with density functional theory in a plane-wave PAW code, using PBEsol, a GGA functional, with spin. DFT starts from a learned potential's guess (PET-MAD or PET-OMat) where that lies near the starting structure, and from the starting structure too where the guess goes far. A few collinear magnetic orders are tried wherever a moment survives, and the relaxation keeps the starting symmetry unless such an order lowers it. All this is at 0 K, for perfectly ordered crystals, without zero-point energy, spin–orbit coupling, a Hubbard U or long-range dispersion forces."}, "structure": {"cell": {"a": 12.205, "b": 5.665, "c": 17.328, "beta": 98.66}, "sites": [["Ag", "8f", 0.1709, -0.0023, 0.4617], ["Mo", "4e", 0, 0.9251, 0.25], ["I", "8f", 0.0463, 0.4258, 0.5898], ["I", "8f", 0.2155, 0.5115, 0.8262], ["O", "8f", 0.0153, 0.1536, 0.8589], ["O", "8f", 0.0498, 0.3061, 0.9978], ["O", "8f", 0.1137, 0.1124, 0.2532], ["O", "8f", 0.1174, 0.3692, 0.7459], ["O", "8f", 0.1153, 0.3831, 0.3884], ["O", "8f", 0.1682, 0.2553, 0.5681], ["O", "8f", 0.2344, 0.2503, 0.1186]], "relaxed_in": "PBEsol", "starting_structure": "a measured one from the Crystallography Open Database", "before_relaxation": {"space_group": "C2/c", "cell": {"a": 12.629, "b": 5.703, "c": 17.521, "beta": 99.78}, "sites": [["Ag", "8f", 0.1768, 0.0036, 0.461], ["Mo", "4e", 0, 0.9341, 0.25], ["I", "8f", 0.0413, 0.3962, 0.5886], ["I", "8f", 0.213, 0.4908, 0.8254], ["O", "8f", 0.0134, 0.1367, 0.8604], ["O", "8f", 0.0485, 0.3008, 0.9992], ["O", "8f", 0.1087, 0.1181, 0.2569], ["O", "8f", 0.1119, 0.3606, 0.7482], ["O", "8f", 0.127, 0.4086, 0.3911], ["O", "8f", 0.1612, 0.2468, 0.571], ["O", "8f", 0.2321, 0.2707, 0.1258]]}}, "values": {"volume_Å3_per_atom": 14.1, "density_g_per_cm3": 5.85, "formation_energy_eV_per_atom": -0.636, "band_gap_eV": 1.57, "least_direct_gap_eV": 1.75, "magnetic_order": "none"}, "measured": ["Measured at an unlisted temperature: a = 12.629 Å, b = 5.703 Å, c = 17.521 Å and β = 99.78° (Sun et al., Dalton Transactions, 2009; COD 7024506). The relaxed volume is 4.8% smaller. In the measured cell, the relaxed fractional coordinates put every atom within 0.21 Å of its measured place. One I atom's 3 nearest O in the measured crystal lie at a mean of 1.85 Å, and in the relaxed one the same atoms lie at a mean of 1.91 Å. Either the calculation or the measurement may be at fault, since published coordinates are often much less sure than the cell."], "notes_on_the_results": {"notes": ["Relaxed Ag₂MoI₄O₁₄: space group C2/c, 42 atoms in the primitive cell, 14.10 Å³ per atom, 5.85 g/cm³", "Neighbours: Ag has 6 O at 2.35 to 2.57 Å [distorted AgO₆ trigonal prism; 1 more O at 3.06 Å]. Mo has 6 O (2 at 1.74, 2 at 1.92 and 2 at 2.21 Å) [MoO₆ octahedron, uneven bonds, angles 76 to 105°]. I1 has 5 O at 1.86 to 2.33 Å. I2 has 3 O (1 at 1.82, 1 at 1.85 and 1 at 1.87 Å) [IO₃ trigonal pyramid]. O1 has 1 Mo at 1.92 Å, 1 I at 1.98 Å (Mo–O–I 129°) and 1 Ag at 2.55 Å. O2 and O5 have 2 I (1 at 1.85 to 1.90 and 1 at 2.21 to 2.33 Å) and 1 Ag at 2.41 to 2.57 Å. O3 has 1 Mo at 1.74 Å. O4 has 1 I at 1.87 Å and 1 Mo at 2.21 Å (I–O–Mo 130°). O6 has 1 I at 1.86 Å and 2 Ag at 2.35 and 2.53 Å. O7 has 1 I at 1.82 Å and 1 Ag at 2.39 Å (I–O–Ag 129°). The shortest Ag–Ag distance is 3.55 Å and Ag–Mo 3.96 Å.", "Formation energy: −0.636 eV per atom, from fcc Ag (space group Fm-3m), bcc Mo (space group Im-3m), solid I₂ (space group Cmce) and O₂ molecules.", "Magnetism: no moments survive from a start with parallel spins.", "Band gap (PBEsol): 1.57 eV, indirect, from the zone-boundary point k = (1, 0, 0) to Γ. The least direct gap is 1.75 eV, at a point near k = (0.71, 0, 0). Here k is in the reciprocal axes of the conventional cell."]}, "run_times": {"this_calculation": ["The learned potential PET-MAD, first guess at the structure, which DFT may not use (42 atoms): 20 s on 4 vCPUs (AMD EPYC).", "PBEsol single point (42 atoms, 15 k-points, spin-polarised): 98 s on 4 vCPUs (Intel Xeon).", "PBEsol single point (42 atoms, 80 k-points): 16 s on 16 vCPUs (AMD EPYC).", "PBEsol relaxation (42 atoms, 15 k-points, 11 steps): 20 s on 16 vCPUs (AMD EPYC).", "PBEsol single point with band energies, 4 runs (42 atoms, 15 k-points): from 8 s (bands at 20 k-points) to 19 s (bands at 64 k-points) on 16 vCPUs (AMD EPYC), summing to 44 s.", "Together these used 29 vCPU-minutes."]}}